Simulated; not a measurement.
{"formula": "Ti5Nb3", "space_group": "Pmm2", "property": "plasma frequency and Fermi velocity", "method": {"name": "r²SCAN", "program": "The DFT code and BoltzTraP2 26.3.1", "known_error": "In our tests on 28 metals, its plasma frequencies missed the measured ones by 13% in the median and were mostly too high, most of all in the magnets Fe and FeSn, at 1.7 and 2.6 times the measured."}, "notes": ["BoltzTraP2 interpolated the bands from 823 irreducible k-points. The sums over the Fermi surface are at 300 K, without spin–orbit coupling. The plasma frequency is Drude's, unscreened. All electrons are taken to have one mean free path λ, which isn't calculated. Correlations that make electrons heavier are left out.", "These are the figures of the magnetic order that is given, and can change much with that order."], "caution": "The crystal's structure or ground state is in some doubt; see the notes after the results.", "structure": {"cell": {"a": 3.283, "b": 6.551, "c": 6.576}, "sites": [["Ti", "1a", 0, 0, 0], ["Ti", "1a", 0, 0, 0.4697], ["Ti", "1b", 0, 0.5, 0.4835], ["Ti", "2h", 0.5, 0.2474, 0.7394], ["Nb", "1b", 0, 0.5, 0.9874], ["Nb", "2h", 0.5, 0.2557, 0.2321]], "relaxed_in": "r²SCAN", "starting_structure": "a calculated one from the Alexandria database"}, "values": {"plasma_frequency_eV": 3.92, "rms_fermi_velocity_1e5_m_per_s": 3.01, "resistivity_times_mean_free_path_1e-16_ohm_m2": 10.2, "lowest_plasma_frequency_eV": 2.33, "highest_plasma_frequency_eV": 4.62, "resistivity_times_mean_free_path_along_best_axis_1e-16_ohm_m2": 7.54, "resistivity_times_mean_free_path_along_worst_axis_1e-16_ohm_m2": 27.2}, "ground_state": {"method": "r²SCAN", "program": "dft", "energy_above_hull_meV_per_atom": 54, "magnetic_order": "antiferromagnetic"}, "notes_on_the_results": {"notes": ["The plasma frequency is 4.62 eV along a, 4.40 along b and 2.33 along c, with a root mean square of 3.92. On their own k-mesh, these sums have 1.15 states per eV and atom at the Fermi level.", "The resistivity times λ is 7.54 × 10⁻¹⁶ Ω m² along a, 8.00 along b and 27.2 along c, with a harmonic mean of 10.2.", "The remaining notes are on the crystal's structure and ground state.", "Only some starts reach its moments, and DFT often gives such a metal moments that the real one lacks, so this one's may not be real."]}, "run_times": {"this_property": ["r²SCAN single point with band energies, 8 runs (16 atoms, 320 k-points, spin-polarised): from 54 s (bands at 58 k-points) to 2.6 min (bands at 320 k-points) on 16 vCPUs (AMD EPYC), summing to 16 min.", "BoltzTraP2, band interpolation and Boltzmann transport, 4 runs (16 atoms, 36 bands): from 4 s (58 irreducible k-points) to 9 s (823 irreducible k-points) on 4 vCPUs (AMD EPYC), summing to 23 s.", "Together these used 4.2 vCPU-hours."]}}